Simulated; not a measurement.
{"material": "amorphous SiO₂/largely crystalline HfO₂ with an oxide layer of 50% La and 50% U", "family": "dipole layers between amorphous silica and largely crystalline hafnia", "design": {"dopant": "U", "codopant": "La", "share": 50}, "added_cations_1e14_per_cm2": {"La": 3.63, "U": 3.63}, "method": "Learned potentials made this structure. NEP89 quenched the two films, and PET-MAD relaxed them, and then, with every mass set to 25 u, melted the middle of the stack at 5000 K, held it at 3200 K for 4.5 ps, cooled it to 1400 K in 9 ps and then to 100 K, and relaxed it. r²SCAN at 500 eV (PAW, Γ point, dipole correction) then relaxed it for up to 12 steps, towards 0.12 eV/Å. Atoms tagged 0 stayed where the potentials put them, and those tagged 2 moved as one body. The undoped stacks' and crystalline oxides' values were calculated beforehand in the DFT code, with the same PAW files. A threshold shift is the vacuum step of a blank, which is the same stack with a layer of HfO₂, less this stack's.", "check_against_measurements": "This method missed its check: for six elements, differences between mean shifts were 0.32 V off, where 0.25 was allowed and predicting no change gives 0.44. That supports a large change's direction, and not its size. The other quantities are unchecked. No measured shift was compared for U.", "limits": "There is no silicon channel, gate metal or fixed charge, and the layer was put at the interface by hand. The potentials have no explicit long-range electrostatics. PET-MAD's energies favour large dipoles more than r²SCAN's do, so it probably exaggerates differences between layers. The slab's free faces can set its gap. The melt's height is fixed by an assumed volume for each oxide, which the added thickness mostly repeats.", "note": "This is one small glass. Its step scatters from glass to glass by 0.6 to 1.2 V, depending on the layer, so only the mean of many is a prediction. A state's shares are as the DFT code divides it among the atoms, and another division would give other shares.", "zero_of_the_shifts": "The blank only adds HfO₂ to HfO₂, which should shift nothing, yet its vacuum step lies 0.26 ± 0.05 V from that of the stack with no layer, for an unknown cause. So the zero of these shifts is unsure by about that much, and those from the blank were mostly more negative than the measured ones.", "threshold_shift_of_all_cells_V": {"mean": -0.339, "standard_error": 0.064, "cells": 125, "mean_from_the_stack_with_no_layer": -0.081}, "r2SCAN": {"vacuum_step_hafnia_less_silica_eV": -2.543, "slab_gap_eV": 1.105, "highest_filled_state_shares": {"Si": 0.02, "O": 0.95, "Hf": 0.0, "La": 0.03, "U": 0.0}, "lowest_empty_state_shares": {"Si": 0.0, "O": 0.12, "Hf": 0.01, "La": 0.0, "U": 0.87}, "threshold_shift_V": 0.611, "largest_force_left_eV_per_angstrom": 0.228, "dopants": {"La": {"effective_coordination_number": 4.92, "oxygen_bond_angstrom": 2.396, "share_of_its_oxygens_on_Si": 0.47, "share_of_its_oxygens_on_Hf": 0.42}, "U": {"effective_coordination_number": 5.16, "oxygen_bond_angstrom": 2.051, "share_of_its_oxygens_on_Si": 0.2, "share_of_its_oxygens_on_Hf": 0.6}}, "Si_O_Si_bridges": 42, "oxygens_on_one_Si": 12, "O_O_bonds": 0}, "structure_from_the_learned_potentials": {"cell_angstrom": [10.5, 10.5, 30.0], "elements": "Si O O O O Si Si O O O Si O Si O O Si Si O Si Si O O O O O O O Si O O Si O O O O O O O Si O Si Si O O Si O Si O O O O Si O O O O Si O O O Si O O Si O O Si O O Si Si Si O Hf Hf O O O O O O O O Hf O Hf O O O O O Hf O Hf O Hf O O O O O Hf Hf O O Hf Hf O O O O O Hf Hf O O O O Hf Hf O O O O Hf Hf O O O O Hf Hf O O Hf Hf O Hf Hf O O O Hf O La O O La O U O O U O O O O La U O La O O O O O O O U O", "tags": "00000101101101110010101010110010110000110110010101101101111000011010010022122212111111222121212112212111221211122211112212211211122222211221221111111111111111111111111111", "positions_angstrom": [[2.89, 8.423, 5.758], [7.888, 6.806, 6.106], [8.286, 2.009, 7.084], [9.665, 8.575, 5.61], [4.387, 8.602, 5.182], [0.102, 6.696, 16.577], [6.776, 9.222, 8.639], [5.07, 5.766, 10.789], [4.327, 3.398, 9.878], [8.072, 8.752, 7.775], [0.578, 4.8, 14.127], [9.708, 6.793, 10.685], [1.938, 3.24, 6.825], [6.136, 9.546, 18.866], [4.277, 3.945, 12.558], [9.277, 5.438, 9.882], [1.843, 8.073, 8.299], [3.144, 2.26, 6.345], [3.404, 3.558, 13.867], [1.388, 6.0, 6.299], [6.463, 2.378, 10.604], [4.971, 0.527, 5.592], [5.776, 4.263, 18.649], [1.742, 9.541, 5.4], [8.043, 4.702, 10.669], [8.966, 5.626, 8.294], [9.819, 8.397, 12.734], [7.798, 3.158, 11.168], [0.643, 9.047, 7.758], [0.4, 2.81, 6.52], [10.278, 1.466, 10.188], [2.182, 4.626, 6.062], [2.43, 9.81, 12.087], [7.829, 2.992, 12.783], [7.006, 9.18, 5.347], [5.868, 2.868, 6.037], [1.496, 6.551, 7.831], [10.315, 5.756, 6.002], [2.592, 8.408, 11.349], [7.223, 10.214, 9.788], [8.16, 8.385, 6.181], [0.005, 7.09, 12.129], [1.623, 7.289, 12.03], [10.125, 0.452, 6.13], [8.85, 5.644, 6.67], [1.157, 2.308, 10.646], [0.329, 9.528, 6.22], [2.06, 8.393, 9.813], [4.987, 1.571, 8.096], [0.078, 4.504, 9.892], [4.152, 8.066, 11.304], [9.874, 1.693, 7.102], [10.184, 0.207, 11.155], [6.67, 7.762, 11.92], [2.157, 7.042, 5.322], [6.099, 7.869, 9.399], [5.546, 7.36, 10.851], [2.48, 4.702, 10.803], [7.586, 9.667, 16.056], [5.635, 9.435, 7.512], [4.702, 1.822, 6.504], [6.578, 3.609, 8.398], [3.113, 8.473, 7.375], [4.09, 4.519, 11.034], [10.474, 8.147, 15.938], [1.97, 3.516, 8.41], [1.485, 3.767, 9.927], [10.328, 1.296, 8.586], [8.047, 4.34, 6.206], [5.589, 2.639, 9.243], [7.188, 3.207, 6.928], [5.518, 9.542, 5.899], [3.52, 2.155, 22.99], [0.019, 0.684, 24.383], [1.873, 7.472, 19.434], [7.015, 2.154, 22.995], [5.264, 4.642, 24.76], [5.27, 7.083, 24.811], [5.293, 8.833, 21.152], [5.271, 9.891, 24.756], [0.294, 5.437, 15.583], [5.366, 6.15, 20.897], [8.508, 9.158, 18.343], [3.466, 10.222, 20.678], [6.959, 1.56, 19.256], [10.496, 4.841, 20.739], [0.016, 4.682, 22.803], [0.014, 7.406, 22.998], [0.024, 9.933, 22.799], [0.353, 8.893, 19.078], [1.772, 9.888, 24.754], [5.202, 7.718, 19.482], [3.516, 4.683, 22.804], [3.63, 5.028, 20.737], [0.017, 2.157, 22.997], [7.014, 4.868, 20.531], [1.745, 0.851, 20.934], [3.517, 7.403, 23.0], [8.765, 4.642, 24.758], [0.156, 1.05, 18.926], [7.022, 7.402, 22.992], [1.753, 2.331, 19.469], [6.917, 10.412, 20.634], [3.427, 1.118, 19.049], [1.771, 1.83, 24.806], [3.52, 0.684, 24.381], [5.062, 2.405, 19.398], [8.763, 7.086, 24.818], [2.201, 4.671, 13.999], [8.77, 3.497, 21.13], [0.059, 6.41, 19.464], [3.523, 9.928, 22.8], [7.018, 5.936, 24.387], [8.766, 3.272, 23.285], [0.16, 3.584, 19.16], [8.146, 4.199, 18.845], [5.316, 3.564, 21.121], [5.512, 6.106, 16.704], [7.016, 0.686, 24.386], [8.767, 8.522, 23.283], [6.758, 1.54, 15.201], [1.765, 4.638, 24.759], [8.771, 9.895, 24.751], [8.748, 8.824, 21.055], [7.155, 5.254, 17.346], [1.767, 8.519, 23.282], [1.513, 6.678, 17.468], [5.173, 0.904, 20.924], [8.655, 6.081, 20.874], [5.265, 1.835, 24.813], [5.266, 3.274, 23.285], [5.27, 8.52, 23.284], [1.761, 7.081, 24.812], [7.018, 9.932, 22.802], [0.012, 5.934, 24.388], [8.942, 2.326, 19.195], [1.657, 0.306, 15.623], [1.768, 3.272, 23.283], [3.514, 5.934, 24.39], [1.784, 8.79, 21.164], [8.765, 1.835, 24.812], [7.018, 4.68, 22.804], [0.074, 10.211, 20.645], [1.892, 6.031, 20.916], [1.076, 0.636, 13.064], [3.658, 6.385, 19.081], [2.166, 2.61, 17.102], [10.161, 10.16, 16.757], [10.432, 3.307, 14.153], [6.588, 0.417, 16.937], [3.332, 3.705, 19.201], [7.796, 4.182, 15.704], [8.492, 2.572, 14.797], [9.1, 6.426, 17.33], [3.46, 8.849, 19.186], [4.162, 3.533, 15.31], [9.001, 2.37, 10.481], [8.043, 9.507, 11.844], [8.919, 7.575, 19.31], [9.331, 0.874, 14.387], [3.579, 5.083, 17.046], [6.964, 6.676, 18.982], [10.384, 5.691, 12.987], [2.822, 2.043, 13.873], [8.584, 1.639, 17.135], [8.822, 0.81, 20.69], [1.722, 3.505, 21.183], [5.248, 1.876, 17.352], [3.275, 1.389, 16.14], [4.516, 10.488, 15.822]]}, "structure_after_r2SCAN": {"cell_angstrom": [10.5, 10.5, 30.0], "elements": "Si O O O O Si Si O O O Si O Si O O Si Si O Si Si O O O O O O O Si O O Si O O O O O O O Si O Si Si O O Si O Si O O O O Si O O O O Si O O O Si O O Si O O Si O O Si Si Si O Hf Hf O O O O O O O O Hf O Hf O O O O O Hf O Hf O Hf O O O O O Hf Hf O O Hf Hf O O O O O Hf Hf O O O O Hf Hf O O O O Hf Hf O O O O Hf Hf O O Hf Hf O Hf Hf O O O Hf O La O O La O U O O U O O O O La U O La O O O O O O O U O", "tags": "00000101101101110010101010110010110000110110010101101101111000011010010022122212111111222121212112212111221211122211112212211211122222211221221111111111111111111111111111", "positions_angstrom": [[2.89, 8.423, 5.758], [7.888, 6.806, 6.106], [8.286, 2.009, 7.084], [9.665, 8.575, 5.61], [4.387, 8.602, 5.182], [-0.111, 7.015, 16.25], [6.776, 9.222, 8.639], [5.2, 5.642, 10.794], [4.329, 3.33, 9.887], [8.072, 8.752, 7.775], [0.394, 4.884, 14.037], [9.68, 6.875, 10.616], [1.938, 3.24, 6.825], [5.644, 9.778, 18.338], [4.16, 3.891, 12.534], [9.292, 5.471, 9.856], [1.843, 8.073, 8.299], [3.144, 2.26, 6.345], [3.185, 3.532, 13.761], [1.388, 6.0, 6.299], [6.507, 2.353, 10.556], [4.971, 0.527, 5.592], [5.674, 4.418, 18.411], [1.742, 9.541, 5.4], [8.062, 4.718, 10.625], [8.966, 5.626, 8.294], [9.979, 8.5, 12.638], [7.798, 3.184, 11.102], [0.643, 9.047, 7.758], [0.4, 2.81, 6.52], [10.334, 1.485, 10.182], [2.182, 4.626, 6.062], [2.543, 9.627, 12.157], [7.683, 3.115, 12.729], [7.006, 9.18, 5.347], [5.868, 2.868, 6.037], [1.496, 6.551, 7.831], [10.315, 5.756, 6.002], [2.651, 8.274, 11.323], [7.194, 10.245, 9.772], [8.16, 8.385, 6.181], [0.018, 7.123, 12.026], [1.643, 7.159, 11.969], [10.125, 0.452, 6.13], [8.85, 5.644, 6.67], [1.189, 2.339, 10.627], [0.329, 9.528, 6.22], [2.083, 8.39, 9.816], [4.987, 1.571, 8.096], [0.099, 4.555, 9.939], [4.186, 7.864, 11.269], [9.874, 1.693, 7.102], [10.253, 0.164, 11.071], [6.722, 7.69, 11.936], [2.157, 7.042, 5.322], [6.168, 7.846, 9.421], [5.627, 7.253, 10.842], [2.522, 4.751, 10.733], [7.354, 9.675, 15.922], [5.635, 9.435, 7.512], [4.702, 1.822, 6.504], [6.578, 3.609, 8.398], [3.113, 8.473, 7.375], [4.105, 4.479, 11.0], [10.267, 8.402, 15.498], [1.97, 3.516, 8.41], [1.499, 3.798, 9.911], [10.328, 1.296, 8.586], [8.047, 4.34, 6.206], [5.598, 2.616, 9.222], [7.188, 3.207, 6.928], [5.518, 9.542, 5.899], [3.317, 2.363, 22.639], [-0.184, 0.893, 24.032], [1.617, 7.683, 19.148], [6.812, 2.362, 22.643], [5.061, 4.85, 24.409], [5.067, 7.291, 24.46], [5.146, 8.986, 20.716], [5.068, 10.1, 24.405], [0.206, 5.643, 15.454], [5.1, 6.331, 20.504], [8.036, 9.603, 18.48], [3.284, 10.406, 20.311], [6.77, 1.7, 18.889], [10.262, 5.042, 20.398], [-0.187, 4.89, 22.452], [-0.189, 7.614, 22.646], [-0.179, 10.142, 22.448], [0.024, 9.074, 18.759], [1.569, 10.097, 24.403], [4.919, 7.832, 19.027], [3.314, 4.891, 22.453], [3.368, 5.188, 20.386], [-0.186, 2.365, 22.646], [6.781, 5.085, 20.216], [1.564, 1.05, 20.577], [3.314, 7.612, 22.649], [8.562, 4.85, 24.407], [-0.102, 1.25, 18.634], [6.819, 7.61, 22.64], [1.54, 2.533, 19.12], [6.763, 10.532, 20.202], [3.196, 1.284, 18.644], [1.568, 2.038, 24.455], [3.317, 0.892, 24.03], [4.881, 2.588, 19.067], [8.56, 7.294, 24.467], [2.007, 4.68, 13.887], [8.541, 3.701, 20.778], [-0.197, 6.58, 19.097], [3.32, 10.136, 22.448], [6.815, 6.144, 24.036], [8.563, 3.48, 22.934], [-0.049, 3.775, 18.841], [8.023, 4.504, 18.513], [5.09, 3.752, 20.791], [5.196, 6.421, 16.676], [6.813, 0.895, 24.034], [8.564, 8.73, 22.931], [6.548, 1.534, 14.898], [1.562, 4.846, 24.408], [8.568, 10.103, 24.4], [8.592, 9.004, 20.812], [6.926, 5.473, 17.058], [1.564, 8.728, 22.931], [1.276, 7.068, 17.164], [4.99, 1.056, 20.529], [8.45, 6.305, 20.606], [5.062, 2.043, 24.462], [5.063, 3.482, 22.934], [5.067, 8.728, 22.933], [1.558, 7.289, 24.461], [6.815, 10.14, 22.451], [-0.19, 6.142, 24.037], [8.712, 2.552, 18.883], [1.443, 0.342, 15.655], [1.565, 3.48, 22.932], [3.311, 6.142, 24.039], [1.537, 9.008, 20.812], [8.562, 2.043, 24.461], [6.816, 4.888, 22.452], [-0.155, 10.457, 20.343], [1.626, 6.228, 20.6], [0.966, 0.236, 13.059], [3.336, 6.536, 18.749], [1.797, 2.779, 16.858], [9.83, 10.336, 16.556], [10.18, 3.444, 14.184], [6.285, 0.479, 16.66], [3.152, 3.876, 18.824], [7.496, 4.333, 15.499], [8.275, 2.652, 14.664], [8.87, 6.816, 17.0], [3.183, 9.01, 18.852], [3.913, 3.598, 15.226], [9.061, 2.345, 10.631], [8.048, 9.474, 11.729], [8.704, 7.795, 19.066], [9.167, 0.93, 14.256], [3.181, 5.396, 16.631], [6.794, 6.93, 18.719], [10.218, 5.763, 12.889], [2.571, 2.026, 13.837], [8.378, 1.859, 16.812], [8.598, 1.04, 20.43], [1.549, 3.72, 20.823], [5.043, 2.044, 17.04], [3.009, 1.509, 16.067], [4.236, 10.586, 15.687]]}, "run_times": ["melt and quench of 2 cells with the learned potential PET-MAD, 64 runs (170 atoms): 2,102 to 7,234 s each on 4 vCPUs (AMD EPYC, Intel Xeon).", "r²SCAN relaxation, 128 runs (170 atoms): 391 to 4,549 s each on 16 vCPUs (AMD EPYC, Intel Xeon).", "HSE06 single point, 4 runs (170 atoms): 601 to 2,364 s each on 16 vCPUs (AMD EPYC, Intel Xeon)."]}